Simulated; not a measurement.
{"formula": "Li2ZrO3", "space_group": "C2/c", "property": "cell", "units": {"volume": "Å³ per atom", "a": "Å", "b": "Å", "c": "Å", "β": "degrees"}, "notes": ["A calculated cell leaves out zero-point and thermal expansion, unless its method names them.", "The starting structure is a calculated one from the Materials Project, with 12 atoms in the primitive cell.", "A method without structure_from relaxed the crystal itself. Its time sums all of its runs on this crystal, with any search of magnetic orders. A method with structure_from starts from that ground state, whose runs its time leaves out, and so does one with relaxed_again_from, which then relaxes the crystal by its own method. Runs on elements and free atoms, which many crystals share, are mostly left out too. Machines differ, so like runs' times can differ severalfold. K-points are counted before symmetry."], "calculated": {"learned potentials": [{"method": "MACE-MPA-0 (a learned potential that was trained on PBE), at its own relaxed structure and not DFT's", "program": "UPET 0.3.1; MACE 0.3.16; ASE 3.30", "calculation": "a look by learned potentials", "values": {"volume": 10.48}, "vCPU_hours": 0.58, "longest_run": "The learned potentials MACE-MPA-0, PET-MAD, PET-OMat and PET-OMATPES, relaxation in each (30 atoms): 50 s on 4 vCPUs (AMD EPYC)", "time_is_shared_with": ["PET-MAD", "PET-OMATPES", "PET-OMat"]}, {"method": "PET-MAD (a learned potential that was trained on r²SCAN), at its own relaxed structure and not DFT's", "program": "UPET 0.3.1; MACE 0.3.16; ASE 3.30", "calculation": "a look by learned potentials", "values": {"volume": 10.14}, "vCPU_hours": 0.58, "longest_run": "The learned potentials MACE-MPA-0, PET-MAD, PET-OMat and PET-OMATPES, relaxation in each (30 atoms): 50 s on 4 vCPUs (AMD EPYC)", "time_is_shared_with": ["PET-OMATPES", "PET-OMat", "MACE-MPA-0"]}, {"method": "PET-OMat (a learned potential that was trained on PBE), at its own relaxed structure and not DFT's", "program": "UPET 0.3.1; MACE 0.3.16; ASE 3.30", "calculation": "a look by learned potentials", "values": {"volume": 10.36}, "vCPU_hours": 0.58, "longest_run": "The learned potentials MACE-MPA-0, PET-MAD, PET-OMat and PET-OMATPES, relaxation in each (30 atoms): 50 s on 4 vCPUs (AMD EPYC)", "time_is_shared_with": ["PET-MAD", "PET-OMATPES", "MACE-MPA-0"]}, {"method": "PET-OMATPES (a learned potential that was trained on r²SCAN), at its own relaxed structure and not DFT's", "program": "UPET 0.3.1; MACE 0.3.16; ASE 3.30", "calculation": "a look by learned potentials", "values": {"volume": 10.07}, "vCPU_hours": 0.58, "longest_run": "The learned potentials MACE-MPA-0, PET-MAD, PET-OMat and PET-OMATPES, relaxation in each (30 atoms): 50 s on 4 vCPUs (AMD EPYC)", "time_is_shared_with": ["PET-MAD", "PET-OMat", "MACE-MPA-0"]}], "the local density approximation": [{"method": "LDA", "program": "our DFT code", "values": {"volume": 9.62, "a": 5.229, "b": 8.936, "c": 5.296, "β": 111.06}, "vCPU_hours": 0.027, "longest_run": "Our DFT code, LDA relaxation (12 atoms, 84 k-points, 6 steps): 6 s on 4 vCPUs (AMD EPYC)"}], "GGAs": [{"method": "BLYP", "program": "our DFT code", "values": {"volume": 10.81, "a": 5.637, "b": 9.081, "c": 5.593, "β": 114.97}, "vCPU_hours": 0.031, "longest_run": "Our DFT code, BLYP relaxation (12 atoms, 84 k-points, 8 steps): 8 s on 4 vCPUs (AMD EPYC)"}, {"method": "PBE", "program": "VASP 6.6.1", "values": {"volume": 10.37, "a": 5.451, "b": 9.078, "c": 5.452, "β": 112.68}}, {"method": "PBE", "program": "our DFT code", "values": {"volume": 10.38, "a": 5.457, "b": 9.073, "c": 5.456, "β": 112.79}, "vCPU_hours": 0.031, "longest_run": "Our DFT code, PBE relaxation (12 atoms, 84 k-points, 8 steps): 8 s on 4 vCPUs (AMD EPYC)"}, {"method": "PBEsol", "program": "our DFT code", "values": {"volume": 10.0, "a": 5.339, "b": 9.015, "c": 5.368, "β": 111.76}, "vCPU_hours": 0.028, "longest_run": "Our DFT code, PBEsol relaxation (12 atoms, 84 k-points, 7 steps): 6 s on 4 vCPUs (AMD EPYC)"}, {"method": "PBEsol", "program": "VASP 6.6.1", "values": {"volume": 10.0, "a": 5.338, "b": 9.017, "c": 5.369, "β": 111.74}}, {"method": "revPBE", "program": "our DFT code", "values": {"volume": 10.68, "a": 5.56, "b": 9.117, "c": 5.521, "β": 113.66}, "vCPU_hours": 0.031, "longest_run": "Our DFT code, revPBE relaxation (12 atoms, 84 k-points, 8 steps): 8 s on 4 vCPUs (AMD EPYC)"}, {"method": "RPBE", "program": "our DFT code", "values": {"volume": 10.75, "a": 5.584, "b": 9.125, "c": 5.539, "β": 113.88}, "vCPU_hours": 0.03, "longest_run": "Our DFT code, RPBE relaxation (12 atoms, 84 k-points, 8 steps): 7 s on 4 vCPUs (AMD EPYC)"}], "GGAs with dispersion forces": [{"method": "BEEF-vdW", "program": "VASP 6.6.1", "values": {"volume": 10.4, "a": 5.448, "b": 9.093, "c": 5.453, "β": 112.48}}, {"method": "optB86b-vdW", "program": "VASP 6.6.1", "values": {"volume": 10.11, "a": 5.349, "b": 9.059, "c": 5.383, "β": 111.52}}, {"method": "optB88-vdW", "program": "VASP 6.6.1", "values": {"volume": 10.19, "a": 5.378, "b": 9.064, "c": 5.407, "β": 111.85}}, {"method": "PBE+D3", "program": "our DFT code", "values": {"volume": 9.93, "a": 5.296, "b": 9.025, "c": 5.35, "β": 111.18}, "vCPU_hours": 0.029, "longest_run": "Our DFT code, PBE+D3 relaxation (12 atoms, 84 k-points, 7 steps): 6 s on 4 vCPUs (AMD EPYC)"}, {"method": "rev-vdW-DF2", "program": "VASP 6.6.1", "values": {"volume": 10.15, "a": 5.365, "b": 9.058, "c": 5.394, "β": 111.74}}, {"method": "revPBE+D3", "program": "our DFT code", "values": {"volume": 9.82, "a": 5.252, "b": 9.015, "c": 5.321, "β": 110.69}, "vCPU_hours": 0.03, "longest_run": "Our DFT code, revPBE+D3 relaxation (12 atoms, 84 k-points, 7 steps): 6 s on 4 vCPUs (AMD EPYC)"}, {"method": "rVV10", "program": "VASP 6.6.1", "values": {"volume": 10.39, "a": 5.422, "b": 9.109, "c": 5.451, "β": 112.14}}, {"method": "vdW-DF-cx", "program": "VASP 6.6.1", "values": {"volume": 10.08, "a": 5.34, "b": 9.061, "c": 5.37, "β": 111.36}}, {"method": "vdW-DF2", "program": "VASP 6.6.1", "values": {"volume": 10.84, "a": 5.58, "b": 9.153, "c": 5.569, "β": 113.76}}, {"method": "vdW-DF3-opt2", "program": "VASP 6.6.1", "values": {"volume": 10.08, "a": 5.344, "b": 9.047, "c": 5.381, "β": 111.57}}], "meta-GGAs": [{"method": "LAK", "program": "VASP 6.6.1", "values": {"volume": 10.42, "a": 5.467, "b": 9.072, "c": 5.476, "β": 113.02}}, {"method": "MS2", "program": "VASP 6.6.1", "values": {"volume": 10.02, "a": 5.341, "b": 9.018, "c": 5.376, "β": 111.78}}, {"method": "r²SCAN", "program": "our DFT code", "values": {"volume": 10.11, "a": 5.371, "b": 9.034, "c": 5.397, "β": 112.03}, "vCPU_hours": 0.07, "longest_run": "Our DFT code, r²SCAN single point (12 atoms, 288 k-points): 14 s on 4 vCPUs (AMD EPYC)"}, {"method": "r²SCAN", "program": "VASP 6.6.1", "values": {"volume": 10.1, "a": 5.364, "b": 9.035, "c": 5.391, "β": 111.92}}, {"method": "r²SCAN", "program": "ABINIT 10.8.3", "values": {"volume": 10.12, "a": 5.375, "b": 9.034, "c": 5.397, "β": 112.07}}, {"method": "r²SCAN+D3", "program": "our DFT code", "values": {"volume": 9.92, "a": 5.302, "b": 9.01, "c": 5.351, "β": 111.36}, "vCPU_hours": 0.11, "longest_run": "Our DFT code, r²SCAN+D3 single point with band energies (12 atoms, 84 k-points, bands at 150 k-points): 19 s on 16 vCPUs (Intel Xeon)"}, {"method": "r²SCAN+D4", "program": "our DFT code", "values": {"volume": 10.03, "a": 5.345, "b": 9.021, "c": 5.38, "β": 111.82}, "vCPU_hours": 0.062, "longest_run": "Our DFT code, r²SCAN+D4 relaxation (12 atoms, 84 k-points, 7 steps): 11 s on 4 vCPUs (AMD EPYC)"}, {"method": "r²SCAN+rVV10", "program": "our DFT code", "values": {"volume": 9.99, "a": 5.323, "b": 9.024, "c": 5.366, "β": 111.51}, "vCPU_hours": 0.14, "longest_run": "Our DFT code, r²SCAN+rVV10 single point with band energies (12 atoms, 84 k-points, bands at 150 k-points): 11 s on 16 vCPUs (Intel Xeon)"}, {"method": "SCAN", "program": "VASP 6.6.1", "values": {"volume": 10.08, "a": 5.363, "b": 9.024, "c": 5.393, "β": 112.01}}], "hybrid functionals": [{"method": "B3LYP", "program": "our DFT code", "values": {"volume": 10.47, "a": 5.547, "b": 9.01, "c": 5.522, "β": 114.44}, "vCPU_hours": 0.33, "longest_run": "Our DFT code, B3LYP relaxation (12 atoms, 3×3×3 k-mesh, 7 steps): 31 s on 16 vCPUs (Intel Xeon)"}, {"method": "HSE06", "program": "our DFT code", "values": {"volume": 10.1, "a": 5.402, "b": 8.991, "c": 5.409, "β": 112.74}, "vCPU_hours": 0.21, "longest_run": "Our DFT code, HSE06 relaxation (12 atoms, 3×3×3 k-mesh, 6 steps): 19 s on 16 vCPUs (Intel Xeon)"}, {"method": "HSE06", "program": "VASP 6.6.1", "values": {"volume": 10.1, "a": 5.403, "b": 8.99, "c": 5.41, "β": 112.73}}, {"method": "HSE06+D3", "program": "our DFT code", "values": {"volume": 9.61, "a": 5.222, "b": 8.934, "c": 5.293, "β": 110.98}, "vCPU_hours": 0.3, "longest_run": "Our DFT code, HSE06+D3 relaxation (12 atoms, 3×3×3 k-mesh, 7 steps): 20 s on 16 vCPUs (Intel Xeon)"}, {"method": "HSEsol", "program": "our DFT code", "values": {"volume": 9.85, "a": 5.321, "b": 8.957, "c": 5.354, "β": 112.06}, "vCPU_hours": 0.44, "longest_run": "Our DFT code, HSEsol relaxation (12 atoms, 3×3×3 k-mesh, 5 steps): 49 s on 16 vCPUs (Intel Xeon)"}, {"method": "PBE0", "program": "our DFT code", "values": {"volume": 10.09, "a": 5.397, "b": 8.994, "c": 5.407, "β": 112.66}, "vCPU_hours": 0.33, "longest_run": "Our DFT code, PBE0 relaxation (12 atoms, 3×3×3 k-mesh, 6 steps): 32 s on 16 vCPUs (Intel Xeon)"}, {"method": "r²SCAN0", "program": "our DFT code", "values": {"volume": 9.97, "a": 5.355, "b": 8.976, "c": 5.38, "β": 112.29}, "vCPU_hours": 0.25, "longest_run": "Our DFT code, r²SCAN0 single point with band energies (12 atoms, 60 k-points, bands at 3 k-points): 20 s on 16 vCPUs (Intel Xeon)"}, {"method": "r²SCANh", "program": "our DFT code", "values": {"volume": 10.05, "a": 5.364, "b": 9.01, "c": 5.39, "β": 112.14}, "vCPU_hours": 0.21, "longest_run": "Our DFT code, r²SCANh relaxation (12 atoms, 3×3×3 k-mesh, 6 steps): 19 s on 16 vCPUs (Intel Xeon)"}]}, "without_a_value": [{"methods": ["AM05 in VASP"], "why": "It gave no result. The electrons did not reach self-consistency."}, {"methods": ["revTPSS in VASP"], "why": "Our set-up doesn't run it."}, {"methods": ["r²SCAN-L in VASP"], "why": "Our set-up doesn't run it."}, {"methods": ["OFR2 in VASP"], "why": "Our set-up doesn't run it."}]}